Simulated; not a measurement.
{"series": "Knocking Ga, kicked with any ligands of its own, off bare amorphous InGaZnO₄, along the normal, after a modification (9 in the cell, or 7.7 per nm²)", "what_changes": "the modifier, and with it the site", "about": "These values are gathered from the members' own records, and the series may have further members that aren't given here. A pair of members is compared in the methods that have both. The methods disagree on it if two put it in opposite orders, each by more than any stated margin, and it's otherwise too close to tell if one is within that margin. Signs are counted likewise. A percentage is null where the mean size is within the margin. Agreement between methods doesn't show that they're right.", "quantities": [{"quantity": "the least kick that takes it off, in eV", "methods_and_checks": ["Molecular dynamics in r²SCAN in VASP, on few k-points, with each threshold found to within 3%. Where surfaces are compared, each has one site, chosen for its few bonds to the host, and beside a foreign atom if any is. It needn't be the easiest site. A group's atoms all get the same velocity, and the threshold for a recoil of just one of them could be quite different. A sample was searched again in other functionals. Three thresholds in r²SCAN were checked against electron-beam damage. A threshold's largest part is the energy to free an atom, which was checked by 24 elements' cohesive energies, without zero-point or spin–orbit terms. In r²SCAN those are a mean of 0.36 eV (6%) off, and the differences between elements 0.51 eV (25%), of which 94% have the right sign. The three thresholds meet the marks that were set beforehand, and those differences miss theirs, of 20%. Neither check has a surface of this sort, so it's unchecked."], "members": [{"member": "O replaced by 2 Cl: GaCl₂ from atom 79, with 2 bonds to Cl", "note": "GaCl₅Zn leaves. Its own record lists doubts.", "r²SCAN": 2.65}, {"member": "added HCl: Ga from atom 91, with 5 bonds to Cl and O", "note": "The search was stopped unfinished, for want of computing time. A kick of 14.5 eV took the Ga off, as GaCl. The threshold may be much lower. It probably has to squeeze past another atom. Its own record lists doubts."}, {"member": "added HF: GaF from atom 91, with 4 bonds to F and O", "note": "GaF₃(OH) leaves. Its own record lists doubts.", "r²SCAN": 10.9}]}, {"quantity": "the frozen removal energy, in eV", "methods_and_checks": ["In VASP, on few k-points. The energy to take the kicked atoms far away with every atom frozen, theirs and the slab's, as single points on the r²SCAN structure. The slab and the free atoms are each neutral, and each the lowest that a few starting spins led to. The other methods start from r²SCAN's electronic states, and only rVV10 has long-range dispersion. Nothing relaxes, so it's more than a desorption energy. It can't be measured."], "members": [{"member": "O replaced by 2 Cl: GaCl₂ from atom 79, with 2 bonds to Cl", "note": "Its own record lists doubts.", "r²SCAN": 4.47, "r²SCAN+rVV10": 4.68, "PBEsol": 4.41, "RPBE": 3.72, "HSE06": 4.56}, {"member": "added HCl: Ga from atom 91, with 5 bonds to Cl and O", "note": "Its own record lists doubts.", "r²SCAN": 12.43, "r²SCAN+rVV10": 12.66, "PBEsol": 12.37, "RPBE": 10.6, "HSE06": 12.75}, {"member": "added HF: GaF from atom 91, with 4 bonds to F and O", "note": "Its own record lists doubts.", "r²SCAN": 9.74, "r²SCAN+rVV10": 10.05, "PBEsol": 9.36, "RPBE": 7.55, "HSE06": 9.68}], "agreement": {"margin": 0.1, "all methods": {"on_each_member's_sign": {"agree": 3, "disagree": 0}, "on_each_pair's_order": {"agree": 3, "disagree": 0}}, "r²SCAN+rVV10 against r²SCAN": {"on_each_member's_sign": {"agree": 3, "disagree": 0}, "on_each_pair's_order": {"agree": 3, "disagree": 0}, "mean_difference": 0.25, "mean_absolute_difference_as_percent_of_the_mean_size": 2.8, "mean_absolute_difference_in_changes_between_members_as_percent_of_their_mean_size": 1.3}, "PBEsol against r²SCAN": {"on_each_member's_sign": {"agree": 3, "disagree": 0}, "on_each_pair's_order": {"agree": 3, "disagree": 0}, "mean_difference": -0.167, "mean_absolute_difference_as_percent_of_the_mean_size": 1.9, "mean_absolute_difference_in_changes_between_members_as_percent_of_their_mean_size": 4.0}, "RPBE against r²SCAN": {"on_each_member's_sign": {"agree": 3, "disagree": 0}, "on_each_pair's_order": {"agree": 3, "disagree": 0}, "mean_difference": -1.59, "mean_absolute_difference_as_percent_of_the_mean_size": 17.9, "mean_absolute_difference_in_changes_between_members_as_percent_of_their_mean_size": 18.1}, "HSE06 against r²SCAN": {"on_each_member's_sign": {"agree": 3, "disagree": 0}, "on_each_pair's_order": {"agree": 3, "disagree": 0}, "mean_difference": 0.117, "mean_absolute_difference_as_percent_of_the_mean_size": 1.8, "mean_absolute_difference_in_changes_between_members_as_percent_of_their_mean_size": 4.8}}}]}